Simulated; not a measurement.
{"formula": "HgIn2Se4", "space_group": "I-4", "property": "the band gap in LAK, TASK, mTASK or HLE17, semilocal stand-ins for a hybrid", "method": {"name": "a meta-GGA made for gaps, starting from the crystal as relaxed in r²SCAN+rVV10", "program": "VASP 6.6.1", "settings": {"functional": "LAK"}, "run_in": "LAK", "in_general": "Each meta-GGA is self-consistent on the ground state's structure and magnetic order, without spin–orbit coupling. In our tests against measured gaps, mean errors for s–p semiconductors and wide-gap insulators were: TASK +0.1 and −0.5 eV, mTASK +0.4 and +0.5, LAK −0.2 and −2.4, HLE17 −0.3 and −1.7, and r²SCAN −0.6 and −2.5. All were low for oxides with empty d shells, and TASK averaged −0.7 in oxides and fluorides. VASP gives the levels, and our own scripts find the band edges. Any check in GPAW calls Libxc through a wrapper of our own for LAK and HLE17, and makes some of its PAW files afresh."}, "values": {"band_gap_in_LAK_in_eV": 1.31, "excess_of_the_least_direct_gap_over_the_band_gap_in_LAK_in_eV": 0}, "structure": {"cell": {"a": 5.877, "c": 11.575}, "sites": [["Hg", "2a", 0, 0, 0], ["In", "2b", 0, 0, 0.5], ["In", "2c", 0, 0.5, 0.25], ["Se", "8g", 0.2217, 0.2674, 0.639]], "relaxed_in": "r²SCAN+rVV10", "starting_structure": "a measured one from the Crystallography Open Database"}, "notes_on_the_results": {"notes": ["Band gap in LAK, by VASP, on the structure that r²SCAN+rVV10 gave: 1.31 eV, direct, at Γ.", "Band gap in r²SCAN+rVV10 itself, by our DFT code in the ground state: 1.00 eV, direct, at Γ."]}, "run_times": {"this_calculation": ["VASP, LAK ground state and band-edge search (7 atoms, 5×5×5 k-mesh): 2.8 min on 16 vCPUs (Intel Xeon)."]}}